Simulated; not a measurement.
{"formula": "YbZrSi2O7", "space_group": "C2", "property": "refractive index and optical absorption", "method": {"name": "r²SCAN with spin–orbit coupling, by independent particles, with the shift that would give HSE06's gap without the coupling, and without excitons, local fields or phonons", "program": "dft", "known_error": "We have no test on compounds of ytterbium, and in our tests on 54 other crystals with direct gaps over 1.2 eV, it missed the refractive index measured below the gap by 3% on average."}, "notes": ["Each transition is smeared by 0.1 eV, which limits how well an onset is placed.", "HSE06 puts ytterbium's filled 4f levels too high, so a gap that starts from them is too narrow, and far too narrow with the coupling.", "The remaining notes are on the crystal's structure and ground state.", "r²SCAN binds trivalent Yb too weakly, by about 0.6 eV for each Yb atom beyond its usual error, and divalent YbCl₂ by 0.4, in our tests against measurement.", "r²SCAN puts ytterbium's filled 4f states too high, so the real gap may be much wider than r²SCAN's.", "The ground state's two gaps alone don't show whether spin–orbit coupling has inverted the bands.", "With spin–orbit coupling a gap in r²SCAN is usually too narrow, unless the bands are inverted, so it needn't be nearer the real one than the gap without."], "caution": "Some of these results are doubtful; see the notes after them.", "values": {"refractive_index_at_long_wavelengths": 2.08, "electronic_permittivity": 4.31, "refractive_index_at_589_nm": 2.61, "refractive_index_at_589_nm_by_polarisation": {"along b": 2.99, "nearly perpendicular to the ab plane": 1.86, "at 8° from a": 2.94}, "birefringence_at_long_wavelengths": 0.382, "birefringence_at_589_nm": 1.13, "abbe_number": null, "onset_of_direct_absorption_at_1_per_μm_eV": 1.73, "onset_above_band_gap_eV": 0.02, "onset_of_direct_absorption_at_10_per_μm_eV": 1.89, "direct_absorption_at_589_nm_per_μm": 34, "efficiency_of_an_ideal_solar_cell_0.5_μm_thick_by_direct_absorption_percent": 26.4}, "structure": {"cell": {"a": 6.833, "b": 8.719, "c": 4.713, "beta": 101.42}, "sites": [["Yb", "2a", 0, 0, 0], ["Zr", "2a", 0, 0.6115, 0], ["Si", "4c", 0.2137, 0.2894, 0.4165], ["O", "2b", 0, 0.2404, 0.5], ["O", "4c", 0.124, 0.7949, 0.2832], ["O", "4c", 0.1961, 0.4492, 0.2348], ["O", "4c", 0.237, 0.6492, 0.7873]], "relaxed_in": "r²SCAN", "starting_structure": "a calculated one from the Alexandria database"}, "ground_state": {"method": "r²SCAN", "program": "dft", "energy_above_hull_meV_per_atom": 12, "magnetic_order": "none"}, "notes_on_the_results": {"notes": ["The shift to HSE06's gap, of 1.44 eV, is probably set by d or f levels. It would then be false for the other transitions, and this spectrum far from the real one.", "Every transition is moved up by 1.44 eV, which without the coupling would make the least direct gap 1.99 eV, as in HSE06. The coupling narrows r²SCAN's least direct gap by 0.27 eV, to 0.28 eV, which the shift makes 1.72 eV. It narrows r²SCAN's band gap by 0.27 eV, and the same change turns the 1.99 eV in HSE06 into 1.71 eV.", "The polarisations' onsets lie close together: their spread, from where one reaches 1 per μm to where all do, is 0.06 eV.", "Up to 9 eV, the mean ε₂, smoothed by 0.1 eV, has peaks of 7.3 at 2.1 eV, 0.67 at 3.5 eV and 2.7 at 7.8 eV.", "Light of 589 nm lies above the direct gap, so the index there is the real part of a complex one, which we haven't tested and which can change fast with the wavelength. The mean index doesn't rise from 656 nm to 486, where it is 3.08 and 0.55, so it has no Abbe number.", "Sunlight (AM1.5G) offers 22.1 mA/cm² above the band gap of 1.71 eV, of which a film 500 nm thick on a mirror, with no reflection at its front, absorbs 20.3. With only the radiative loss of a perfect absorber with that gap, a film's efficiency would be 26.4%. That is as uncertain as the absorption near the edge.", "Without the coupling, by the same functional and shift, absorption would reach 1 per μm at 2.01 eV, which is 0.02 eV above its band gap of 1.99 eV; the spread between polarisations would be 0.10 eV; at 589 nm the absorption would be 3.7 per μm and the index 2.79; a film's efficiency would be 20.8%.", "The shift exceeds the unshifted direct gap with the coupling, so the strength of the absorption near the edge is uncertain. r²SCAN misplaces the f levels of Yb, so the transitions from or to them are unreliable.", "HSE06's own gap with the coupling is 1.45 eV, where this spectrum takes 1.71."]}, "run_times": {"this_property": ["r²SCAN single point (11 atoms, 75 k-points): 22 s on 4 vCPUs (Intel Xeon).", "HSE06 single point with band energies (11 atoms, 135 k-points, bands at 6 k-points): 2.4 min on 16 vCPUs (Intel Xeon).", "r²SCAN+SOC single point with band energies (11 atoms, 120 k-points, with a search for the band edges over many further k-points): 29 s on 16 vCPUs (Intel Xeon).", "r²SCAN+SOC single point with independent-particle optics (11 atoms, 196 k-points, 5,292-point k-mesh for the optics, 84 empty bands): 36 min on 32 vCPUs (Intel Xeon).", "r²SCAN single point with independent-particle optics (11 atoms, 196 k-points, 5,292-point k-mesh for the optics, 85 bands): 3.4 min on 16 vCPUs (Intel Xeon).", "r²SCAN single point with independent-particle optics (11 atoms, 250 k-points, 85 bands, k·p interpolation between the k-points): 2.6 min on 4 vCPUs (Intel Xeon).", "Together these used 21 vCPU-hours."]}}